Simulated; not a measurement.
{"formula": "HfTiO4", "space_group": "I-4m2", "property": "lattice thermal conductivity", "of": {"temperature_K": 300}, "method": {"name": "harmonic phonons by finite displacements in r²SCAN", "program": "Our DFT code for the forces and phonopy 4.13 for the interpolation, with our own scripts for the force constants and sums", "known_error": "In our tests of r²SCAN, 11 of 136 crystals with a measured structure had an imaginary mode, and in 7 crystals whose lowest mode was at 20i to 73i cm⁻¹, VASP's lay within 9 cm⁻¹ of it."}, "notes": ["The values leave out spin–orbit coupling.", "The remaining notes are on the crystal's structure and ground state.", "The gap in r²SCAN is typically 20 to 30% too narrow, by our tests."], "caution": "Some of these results are doubtful; see the notes after them.", "structure": {"cell": {"a": 3.889, "c": 10.081}, "sites": [["Hf", "2a", 0, 0, 0], ["Ti", "2c", 0, 0.5, 0.25], ["O", "4e", 0, 0, 0.2131], ["O", "4f", 0, 0.5, 0.0546]], "relaxed_in": "r²SCAN", "starting_structure": "a calculated one from the Open Quantum Materials Database"}, "values": {"conductivity_W_per_m_K": null}, "ground_state": {"method": "r²SCAN", "program": "our DFT code", "energy_above_hull_meV_per_atom": 46, "magnetic_order": "none"}, "notes_on_the_results": {"notes": ["No conductivity was calculated, since the Boltzmann equation needs every phonon to be real.", "There are imaginary modes at 5 of the 10 wavevectors that were calculated. The lowest calculated mode is 131i cm⁻¹ at Γ. It has 80% of its kinetic energy on Ti and 12% on O, and moves the atoms mostly perpendicular to c. Ti moves furthest. So the crystal would distort at 0 K, unless zero-point motion prevents it. Heat can make such a structure stable, which harmonic phonons can't show.", "The remaining notes are on the crystal's structure and ground state.", "Another structure of this formula, one from the Materials Project in space group P1, lies 17 meV per atom below the crystal."]}, "run_times": {"this_property": ["Our DFT code, r²SCAN single point, 29 runs: from 11 s (6 atoms, 256 k-points) to 41 s (12 atoms, 128 k-points) on 4 vCPUs (AMD EPYC), summing to 14 min.", "Our DFT code, r²SCAN single point, 31 runs (24 atoms, 64 k-points): 15 to 76 s each on 16 vCPUs, summing to 13 min.", "Our DFT code, r²SCAN DFPT permittivity and Born charges with their ground state (6 atoms, 200 k-points, further k-points of its own for the field's response): 15 s on 4 vCPUs (AMD EPYC).", "phonopy, phonon spectrum and thermal properties from given force constants (6 atoms): 3 s on 4 vCPUs (AMD EPYC).", "phonopy, phonon density of states from given force constants (6 atoms): 2 s on 4 vCPUs (AMD EPYC).", "Together these used 4.3 vCPU-hours."]}}